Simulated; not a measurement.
{"formula": "Ca2Fe6P5", "space_group": "I4/mmm", "property": "plasma frequency and Fermi velocity", "method": {"name": "r²SCAN", "program": "The DFT code and BoltzTraP2 26.3.1", "known_error": "In our tests on 28 metals, its plasma frequencies missed the measured ones by 13% in the median and were mostly too high, most of all in the magnets Fe and FeSn, at 1.7 and 2.6 times the measured."}, "notes": ["BoltzTraP2 interpolated the bands from 663 irreducible k-points. The sums over the Fermi surface are at 300 K, without spin–orbit coupling, averaged over magnetic domains. The plasma frequency is Drude's, unscreened. All electrons are taken to have one mean free path λ, which isn't calculated. Correlations that make electrons heavier are left out.", "These are the figures of the magnetic order that is given, and can change much with that order.", "The remaining notes are on the crystal's structure and ground state.", "r²SCAN puts the magnetic metals Cr, Fe and Co too low in energy beside many of their compounds, so one that has been made can seem unstable, most of all where that element is among its competing phases.", "In square sheets of Fe in tetrahedra, r²SCAN gives moments that are too large, and often a gap. Real crystals with such sheets are mostly metals, with smaller moments or, as in FeSe and LiFeAs, no magnetic order.", "r²SCAN can give a metal moments that are too large, or that the real one lacks, and can choose the wrong order."], "caution": "The crystal's structure or ground state is in some doubt; see the notes after the results.", "values": {"plasma_frequency_eV": 1.65, "rms_fermi_velocity_1e5_m_per_s": 2.23, "resistivity_times_mean_free_path_1e-16_ohm_m2": 43.9, "lowest_plasma_frequency_eV": 1.46, "highest_plasma_frequency_eV": 1.99, "resistivity_times_mean_free_path_along_best_axis_1e-16_ohm_m2": 37.9, "resistivity_times_mean_free_path_along_worst_axis_1e-16_ohm_m2": 47.6}, "structure": {"cell": {"a": 3.776, "c": 28.038}, "sites": [["Ca", "4e", 0, 0, 0.1494], ["Fe", "4d", 0, 0.5, 0.25], ["Fe", "8g", 0, 0.5, 0.0472], ["P", "2a", 0, 0, 0], ["P", "4e", 0, 0, 0.2942], ["P", "4e", 0, 0, 0.4068]], "relaxed_in": "r²SCAN", "starting_structure": "a calculated one from the Open Quantum Materials Database"}, "ground_state": {"method": "r²SCAN", "program": "dft", "energy_above_hull_meV_per_atom": 44, "magnetic_order": "antiferromagnetic"}, "notes_on_the_results": {"notes": ["The plasma frequency is 1.46 eV in the ab plane and 1.99 along c, with a root mean square of 1.65. On their own k-mesh, these sums have 0.32 states per eV and atom at the Fermi level.", "The resistivity times λ is 47.6 × 10⁻¹⁶ Ω m² in the ab plane and 37.9 along c, with a harmonic mean of 43.9.", "The remaining notes are on the crystal's structure and ground state.", "In its magnetic order, a distortion strains the crystal by up to 2.1%, which is averaged out in the structure that is given."]}, "run_times": {"this_property": ["r²SCAN single point with band energies, 8 runs (26 atoms, 240 k-points, spin-polarised): from 63 s (bands at 50 k-points) to 4.1 min (bands at 320 k-points) on 16 vCPUs, summing to 19 min.", "BoltzTraP2, band interpolation and Boltzmann transport, 4 runs (26 atoms, 20 bands): from 5 s (108 irreducible k-points) to 11 s (663 irreducible k-points) on 4 vCPUs (AMD EPYC), summing to 28 s.", "Together these used 5.2 vCPU-hours."]}}